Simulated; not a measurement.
{"formula": "Ti2WAu", "space_group": "P4/mmm", "property": "plasma frequency and Fermi velocity", "method": {"name": "r²SCAN", "program": "The DFT code and BoltzTraP2 26.3.1", "known_error": "In our tests on 28 metals, its plasma frequencies missed the measured ones by 13% in the median and were mostly too high, most of all in the magnets Fe and FeSn, at 1.7 and 2.6 times the measured."}, "notes": ["BoltzTraP2 interpolated the bands from 288 irreducible k-points. The sums over the Fermi surface are at 300 K, without spin–orbit coupling. The plasma frequency is Drude's, unscreened. All electrons are taken to have one mean free path λ, which isn't calculated. Correlations that make electrons heavier are left out."], "values": {"plasma_frequency_eV": 4.45, "rms_fermi_velocity_1e5_m_per_s": 3.91, "resistivity_times_mean_free_path_1e-16_ohm_m2": 10.3, "lowest_plasma_frequency_eV": 3.9, "highest_plasma_frequency_eV": 4.7, "resistivity_times_mean_free_path_along_best_axis_1e-16_ohm_m2": 9.54, "resistivity_times_mean_free_path_along_worst_axis_1e-16_ohm_m2": 12.3}, "structure": {"cell": {"a": 3.225, "c": 6.274}, "sites": [["Ti", "2g", 0, 0, 0.2333], ["W", "1c", 0.5, 0.5, 0], ["Au", "1d", 0.5, 0.5, 0.5]], "relaxed_in": "r²SCAN", "starting_structure": "a calculated one from the Alexandria database"}, "ground_state": {"method": "r²SCAN", "program": "dft", "energy_above_hull_meV_per_atom": 36, "magnetic_order": "none"}, "notes_on_the_results": {"notes": ["The plasma frequency is 4.70 eV in the ab plane and 3.90 along c, with a root mean square of 4.45. On their own k-mesh, these sums have 0.81 states per eV and atom at the Fermi level.", "The resistivity times λ is 9.54 × 10⁻¹⁶ Ω m² in the ab plane and 12.3 along c, with a harmonic mean of 10.3."]}, "run_times": {"this_property": ["r²SCAN single point with band energies, 3 runs (4 atoms, 648 k-points): from 9 s (bands at 126 k-points) to 15 s (bands at 320 k-points) on 4 vCPUs (AMD EPYC), summing to 35 s.", "BoltzTraP2, band interpolation and Boltzmann transport, 2 runs (4 atoms, 5 bands): 4 s (126 irreducible k-points) and 6 s (288 irreducible k-points) on 4 vCPUs (AMD EPYC).", "Together these used 3.0 vCPU-minutes."]}}